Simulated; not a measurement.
{"formula": "CaAgGa6", "space_group": "P4/mmm", "property": "plasma frequency and Fermi velocity", "method": {"name": "r²SCAN", "program": "The DFT code and BoltzTraP2 26.3.1", "known_error": "In our tests on 28 metals, its plasma frequencies missed the measured ones by 13% in the median and were mostly too high, most of all in the magnets Fe and FeSn, at 1.7 and 2.6 times the measured."}, "notes": ["BoltzTraP2 interpolated the bands from 5544 irreducible k-points. The sums over the Fermi surface are at 300 K, without spin–orbit coupling. The plasma frequency is Drude's, unscreened. All electrons are taken to have one mean free path λ, which isn't calculated. Correlations that make electrons heavier are left out."], "structure": {"cell": {"a": 4.498, "c": 7.778}, "sites": [["Ca", "1a", 0, 0, 0], ["Ag", "1b", 0, 0, 0.5], ["Ga", "2h", 0.5, 0.5, 0.1568], ["Ga", "4i", 0, 0.5, 0.3229]], "relaxed_in": "r²SCAN", "starting_structure": "a calculated one from the Alexandria database"}, "values": {"plasma_frequency_eV": 5.35, "rms_fermi_velocity_1e5_m_per_s": 8.96, "resistivity_times_mean_free_path_1e-16_ohm_m2": 16.5, "lowest_plasma_frequency_eV": 3.66, "highest_plasma_frequency_eV": 6.03, "resistivity_times_mean_free_path_along_best_axis_1e-16_ohm_m2": 13.2, "resistivity_times_mean_free_path_along_worst_axis_1e-16_ohm_m2": 32.6}, "ground_state": {"method": "r²SCAN", "program": "dft", "energy_above_hull_meV_per_atom": 20, "magnetic_order": "none"}, "notes_on_the_results": {"notes": ["The plasma frequency is 6.03 eV in the ab plane and 3.66 along c, with a root mean square of 5.35. On their own k-mesh, these sums have 0.27 states per eV and atom at the Fermi level.", "The resistivity times λ is 13.2 × 10⁻¹⁶ Ω m² in the ab plane and 32.6 along c, with a harmonic mean of 16.5."]}, "run_times": {"this_property": ["r²SCAN single point with band energies, 2 runs (8 atoms, 294 k-points): 12 s (bands at 60 k-points) and 14 s (bands at 135 k-points) on 4 vCPUs (AMD EPYC).", "r²SCAN single point with band energies, 11 runs (8 atoms, 294 k-points): from 9 s (bands at 324 k-points) to 33 s (bands at 1,848 k-points) on 16 vCPUs (AMD EPYC), summing to 3.1 min.", "BoltzTraP2, band interpolation and Boltzmann transport, 5 runs (8 atoms): from 10 s (4 bands, 60 irreducible k-points) to 35 s (5 bands, 2,040 irreducible k-points) on 4 vCPUs (AMD EPYC), summing to 85 s.", "BoltzTraP2, band interpolation and Boltzmann transport (8 atoms, 5 bands, 5,544 irreducible k-points): 2.3 min on 32 vCPUs (Intel Xeon).", "Together these used 2.2 vCPU-hours."]}}